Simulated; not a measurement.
{"material": "Nb3In", "space_group": "Pm-3n (223)", "method": "Plane-wave PAW DFT in our DFT code, on a perfect, fully ordered crystal, which may really be disordered, or stable only at another pressure or temperature. The main method, r²SCAN, relaxed it at 0 K within its space group, and searched its primitive cell for a lower electronic or magnetic state. Its Fermi surface is in r²SCAN, PBEsol, LAK (the meta-GGA of Lebeda, Aschebrock and Kümmel), HSE06 and r²SCAN with spin–orbit coupling, all from that structure and any moments, with no further search. Spin–orbit coupling is left out unless it's named. The interpolated bands were cut into sheets at a row of energies, for a thermal mean at 295 K, and Chambers's formula was summed over the electrons' semiclassical orbits on them, without magnetic breakdown. Except in any section on phonons, the scattering isn't calculated. Every state is assumed to have either the same mean free path λ or the same relaxation time, whose size then cancels from the weak-field Hall coefficient. In r²SCAN, PBEsol, LAK, HSE06 and r²SCAN with spin–orbit coupling the sheets are the program's coarser ones, since the run with the usual ones failed. The Hall tensors for assumed scattering in r²SCAN, PBEsol, LAK, HSE06 and r²SCAN with spin–orbit coupling, at 295 K, and any bands' parts of them, come instead from further runs, in which our own code summed the weak-field limit of Chambers's formula over the sheets' triangles, with no orbits. Those sheets were cut at the usual accuracy.", "definitions": "The Hall tensor R is that of E = (R B) × J, and is negative for electrons. Its mean is a third of its trace. The Hall density is 1/|eR|, from that mean, and counts the carriers only for a single round pocket. ρλ is the resistivity times an equal path, and its mean is that of the mean conductivity. The Hall mobility is the size of the mean R over the mean resistivity, so in an anisotropic metal it mixes directions. It's left out where the anisotropy is extreme, or puts it above the mobility for every choice of axes. The ballistic conductance is per area of the named plane. x lies along a, y in the plane of a and b, and z at right angles to both.", "tests": "Our tests, as shares of a Hall tensor's largest component (or of 0.5e-10 m³/C, if that is more), for assumed scattering: in the main method, finer meshes and sheets moved about 4,000 metals' tensors at 0 K by a median 0.3%, about one in 100 by over 10%, and the worst by 56%. Our own sum over the triangles stands in for the orbits where the usual sheets failed, where ρλ differs over tenfold between directions, or where the tensors at 0 and 295 K lie very far apart. In PBEsol, VASP with BoltzTraP2 repeated 131 cells of up to 8 atoms within a median 2.5% for equal paths and 5% for equal times, though a tenth were over about 20% off, and the worst 73%. The finer settings moved the mean transverse magnetoresistance at 100 T nm by a median 0.3% of itself and up to 20%, where it's over 0.001%. HSE06's k-mesh is twice as coarse as the others', and neither it nor the phonons' meshes were tested.", "lab_check": "Our Hall coefficients missed their lab check, which was fixed beforehand for equal paths. In 15 nonmagnetic compounds at room temperature, two of them silicides and none an aluminide, the main method's differed from the measured ones by a median 59%, with one sign wrong, and 5 of 14 elements' signs were wrong too. For equal times the compounds' differed by 57%, with no sign wrong. With the phonons' own scattering they differed by 39%, with no sign wrong, in the 14 that gave a value. Most of the measurements are of films or were read off figures, and three doubtful ones were left out. Other studies of three of our worst misses, which we looked for only afterwards, differ from those used by up to tenfold and lie nearer to ours, so these figures may overstate our errors up to twofold.", "series": ["Crystals in Pm-3n with 6 Nb and 2 X in the primitive cell: Hall coefficients"], "doubts": ["Some of these results are doubtful; see the notes after them."], "with_the_phonons'_scattering": {"method": "The linearised Boltzmann equation was solved at 295 K, at each functional's own 0 K lattice and without spin–orbit coupling, with harmonic phonons and their couplings from density-functional perturbation theory. It leaves out thermal expansion, anharmonicity, defects and all other scattering. The mean free path is ρλ over the resistivity, averaged over three axes.", "no_result": {"r²SCAN": "Its harmonic phonons have imaginary modes, of up to 9.3i meV, beside which the scattering has no converged value."}}, "Hall_coefficient_at_295_K_for_assumed_scattering_1e-10_m3_C": {"r²SCAN": {"equal_mean_free_paths": -0.666, "equal_relaxation_times": 0.75}, "PBEsol": {"equal_mean_free_paths": -0.747, "equal_relaxation_times": 0.733}, "LAK": {"equal_mean_free_paths": -0.561, "equal_relaxation_times": 0.987}, "HSE06": {"equal_mean_free_paths": -0.144, "equal_relaxation_times": 0.885}, "r²SCAN with spin–orbit coupling": {"equal_mean_free_paths": -0.612, "equal_relaxation_times": 0.736}}, "its_mean_for_equal_paths": {"sign": "All 5 methods with a value have it negative, though they share that assumption.", "range_across_methods_1e-10_m3_C": 0.603, "as_percent_of_their_mean_size": 110.0, "equal_times_give_the_opposite_sign_in": ["r²SCAN", "PBEsol", "LAK", "HSE06", "r²SCAN with spin–orbit coupling"]}, "by_band_in_r²SCAN_for_equal_paths": {"about": "The bands near the Fermi level, upwards in energy, but for those with next to no part. Two that a screw axis sticks together on a face of the zone count as one.", "bands": [{"percent_of_the_conductivity": 4.7, "part_of_the_mean_Hall_coefficient_1e-10_m3_C": 0.485}, {"percent_of_the_conductivity": 8.4, "part_of_the_mean_Hall_coefficient_1e-10_m3_C": 0.72}, {"percent_of_the_conductivity": 13.4, "part_of_the_mean_Hall_coefficient_1e-10_m3_C": 0.412}, {"percent_of_the_conductivity": 19.5, "part_of_the_mean_Hall_coefficient_1e-10_m3_C": 0.188}, {"percent_of_the_conductivity": 36.9, "part_of_the_mean_Hall_coefficient_1e-10_m3_C": -0.917}, {"percent_of_the_conductivity": 17.1, "part_of_the_mean_Hall_coefficient_1e-10_m3_C": -1.55}]}, "magnetoresistance": {"about": "The rise of the resistivity in a field, in % and to no finer than 0.001, for equal paths. It depends only on the field times the path. A mean is over fields and currents along x, y and z. These values have no lab check.", "transverse_mean": {"r²SCAN": {"100 T nm": 2.7, "1000 T nm": 65.0}, "PBEsol": {"100 T nm": 3.0, "1000 T nm": 69.0}, "LAK": {"100 T nm": 2.4, "1000 T nm": 61.0}, "HSE06": {"100 T nm": 2.2, "1000 T nm": 57.0}, "r²SCAN with spin–orbit coupling": {"100 T nm": 2.4, "1000 T nm": 64.0}}, "longitudinal_mean": {"r²SCAN": {"100 T nm": 0.93, "1000 T nm": 9.9}, "PBEsol": {"100 T nm": 1.0, "1000 T nm": 11.0}, "LAK": {"100 T nm": 0.86, "1000 T nm": 9.3}, "HSE06": {"100 T nm": 0.77, "1000 T nm": 8.3}, "r²SCAN with spin–orbit coupling": {"100 T nm": 0.82, "1000 T nm": 9.8}}}, "Fermi_surface": {"r²SCAN": {"rho_lambda_1e-16_ohm_m2": 8.67, "mean_speed_1e5_m_s": 2.95, "ballistic_conductance_1e15_S_m2": {"(001)": 0.826, "(110)": 0.869, "(111)": 0.885}}, "PBEsol": {"rho_lambda_1e-16_ohm_m2": 8.4, "mean_speed_1e5_m_s": 2.81, "ballistic_conductance_1e15_S_m2": {"(001)": 0.85, "(110)": 0.896, "(111)": 0.915}}, "LAK": {"rho_lambda_1e-16_ohm_m2": 8.84, "mean_speed_1e5_m_s": 2.95, "ballistic_conductance_1e15_S_m2": {"(001)": 0.813, "(110)": 0.852, "(111)": 0.864}}, "HSE06": {"rho_lambda_1e-16_ohm_m2": 9.03, "mean_speed_1e5_m_s": 3.49, "ballistic_conductance_1e15_S_m2": {"(001)": 0.792, "(110)": 0.834, "(111)": 0.846}}, "r²SCAN with spin–orbit coupling": {"rho_lambda_1e-16_ohm_m2": 8.78, "mean_speed_1e5_m_s": 2.88, "ballistic_conductance_1e15_S_m2": {"(001)": 0.817, "(110)": 0.858, "(111)": 0.874}}}, "at_0_K": {"Hall_coefficient_1e-10_m3_C": {"r²SCAN": {"equal_mean_free_paths": -0.048, "equal_relaxation_times": 0.708}}, "largest_change_of_a_component_with_finer_meshes_and_sheets_in_r²SCAN": {"equal_mean_free_paths": {"1e-10_m3_C": 0.003, "percent_of_the_largest_component": 5.7}, "equal_relaxation_times": {"1e-10_m3_C": 0.005, "percent_of_the_largest_component": 0.6}}}, "copper_calculated_likewise": {"Hall_coefficient_at_295_K_1e-10_m3_C": {"with_the_phonons'_scattering": {"r²SCAN": -0.399, "PBEsol": -0.389, "RPBE": -0.477}, "equal_mean_free_paths": {"r²SCAN": -0.357, "PBEsol": -0.358, "LAK": -0.35, "HSE06": -0.375}, "equal_relaxation_times": {"r²SCAN": -0.452, "PBEsol": -0.453, "LAK": -0.444, "HSE06": -0.472}}, "transverse_magnetoresistance_at_100_T_nm_percent": {"r²SCAN": 0.027, "PBEsol": 0.027, "LAK": 0.027, "HSE06": 0.028}}, "structure_in_r²SCAN": {"conventional_cell": {"lengths_A": [5.3086, 5.3086, 5.3086], "angles_deg": [90.0, 90.0, 90.0]}, "primitive_vectors_A": [[5.3086, 0.0, 0.0], [0.0, 5.3086, 0.0], [0.0, 0.0, 5.3086]], "fractional_sites": [["Nb", 0.25, 0.0, 0.5], ["Nb", 0.75, 0.0, 0.5], ["Nb", 0.5, 0.25, 0.0], ["Nb", 0.5, 0.75, 0.0], ["Nb", 0.0, 0.5, 0.25], ["Nb", 0.0, 0.5, 0.75], ["In", 0.0, 0.0, 0.0], ["In", 0.5, 0.5, 0.5]]}, "notes_on_the_results": {"doubts": ["In HSE06 the program warned of a possible lower state, with a gap or unpaired spins, though true metals can get that warning too. None was searched for.", "Its lattice has imaginary harmonic phonons at 295 K in r²SCAN, of up to 9.3i meV. Whether the real crystal keeps this structure wasn't calculated. In r²SCAN the program warned that its phonons hadn't converged with their meshes.", "The mean Hall coefficient's sign depends on the scattering: r²SCAN's for equal paths is the opposite of that for equal times, and so may be wrong.", "In r²SCAN its bands' parts of the mean Hall coefficient for equal paths nearly cancel, so unequal scattering could change even its sign."]}, "run_times": ["r²SCAN relaxation of the crystal, with a search for lower electronic states, in our DFT code (8 atoms): 57 s on 32 vCPUs (Intel Xeon).", "r²SCAN Fermi sheets at 295 K, with their orbits in a magnetic field, in our DFT code, in which at least one calculation stopped for want of memory: 141 s on 16 vCPUs (Intel Xeon).", "r²SCAN Fermi sheets at 295 K, with their orbits in a magnetic field, in our DFT code (8 atoms): 79 s on 16 vCPUs (Intel Xeon).", "r²SCAN Fermi sheets at 0 K, with their orbits in a magnetic field, in our DFT code, 2 runs (8 atoms): 24 to 62 s each on 16 vCPUs (AMD EPYC, Intel Xeon).", "PBEsol Fermi sheets at 295 K, with their orbits in a magnetic field, in our DFT code, in which at least one calculation stopped for want of memory: 71 s on 16 vCPUs (Intel Xeon).", "PBEsol Fermi sheets at 295 K, with their orbits in a magnetic field, in our DFT code (8 atoms): 59 s on 16 vCPUs (Intel Xeon).", "LAK Fermi sheets at 295 K, with their orbits in a magnetic field, in our DFT code, in which at least one calculation stopped for want of memory: 61 s on 16 vCPUs (AMD EPYC).", "LAK Fermi sheets at 295 K, with their orbits in a magnetic field, in our DFT code (8 atoms): 35 s on 16 vCPUs (Intel Xeon).", "HSE06 Fermi sheets at 295 K, with their orbits in a magnetic field, in our DFT code, in which at least one calculation stopped for want of memory: 114 s on 16 vCPUs (Intel Xeon).", "HSE06 Fermi sheets at 295 K, with their orbits in a magnetic field, in our DFT code (8 atoms): 39 s on 16 vCPUs (Intel Xeon).", "r²SCAN with spin–orbit coupling Fermi sheets at 295 K, with their orbits in a magnetic field, in our DFT code, in which at least one calculation stopped for want of memory: 46 s on 16 vCPUs (AMD EPYC).", "r²SCAN with spin–orbit coupling Fermi sheets at 295 K, with their orbits in a magnetic field, in our DFT code (8 atoms): 40 s on 16 vCPUs (Intel Xeon).", "r²SCAN phonons and their Hall coefficient, in our DFT code (8 atoms): 1,413 s on 32 vCPUs (Intel Xeon).", "r²SCAN Fermi sheets at 295 K, for the sum over their triangles, in our DFT code (8 atoms): 191 s on 16 vCPUs (AMD EPYC).", "PBEsol Fermi sheets at 295 K, for the sum over their triangles, in our DFT code (8 atoms): 181 s on 16 vCPUs (AMD EPYC).", "LAK Fermi sheets at 295 K, for the sum over their triangles, in our DFT code (8 atoms): 134 s on 16 vCPUs (AMD EPYC).", "HSE06 Fermi sheets at 295 K, for the sum over their triangles, in our DFT code (8 atoms): 216 s on 16 vCPUs (AMD EPYC 9755).", "r²SCAN with spin–orbit coupling Fermi sheets at 295 K, for the sum over their triangles, in our DFT code (8 atoms): 328 s on 16 vCPUs (AMD EPYC)."]}